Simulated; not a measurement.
{"formula": "V3Co5", "space_group": "Cmmm", "property": "optical response and colour of a metal", "method": {"name": "r²SCAN", "program": "dft", "known_error": "In our tests on 21 metals, its reflectance near 633 nm missed the measured one by 4 percentage points in the median, but by 19 to 28 in copper, TiN and AuAl₂, and in an earlier test by 38 in VN."}, "notes": ["The spectrum is that of independent particles, without local fields or spin–orbit coupling. The free electrons' damping isn't calculated, but taken as 0.1 eV. The transitions between bands are smeared by 0.1 eV, and their lifetimes, which would smooth peaks and dips, are left out.", "A reflectance is a flat surface's at normal incidence, and the colour is that of its mirror reflection in daylight. They and ε are means over polarisations. The film is free-standing and has that mean ε, and the sunlight is AM1.5G. The sphere is far smaller than the wavelength, and a value for a range is a mean over photon energy.", "These are the figures of the magnetic order that is given, and can change much with that order. The plasma energy and colour can be far off if the moments are false.", "The lowest plasmon is taken as the first energy at which ε₁ rises through zero with an ε₂ under 2, or under 5 if that zero is sharp. The strongest peak of energy loss can lie far higher. Over 8 eV ε₁ often grazes zero, so the plasmon can be many eV wide, and another zero could have counted. Its energy hasn't been tested against measurement.", "The remaining notes are on the crystal's structure and ground state.", "r²SCAN puts the magnetic metals Cr, Fe and Co too low in energy beside many of their compounds, so one that has been made can seem unstable, most of all where that element is among its competing phases.", "r²SCAN can give a metal moments that are too large, or that the real one lacks, and can choose the wrong order."], "caution": "The crystal's structure or ground state is in some doubt; see the notes after the results.", "values": {"unscreened_plasma_energy_of_free_electrons_eV": 2.68, "least_unscreened_plasma_energy_over_polarisations_eV": 2.49, "polarisation_of_plasmon_and_onset": "along c", "lowest_plasmon_eV": 16.22, "interband_onset_eV": null, "reflectance_percent": {"450 nm": 64, "550 nm": 60, "633 nm": 60, "650 nm": 60}, "permittivity_at_633_nm": {"ε1": 11, "ε2": 38}, "interband_ε2": {"0.5 eV": 48, "0.75 eV": 42, "1 eV": 41, "1.25 eV": 36, "1.5 eV": 40, "2 eV": 37, "3 eV": 31, "5 eV": 8.7}, "colour_CIELAB": {"L*": 82, "a*": 1, "b*": -3, "C*": 3}, "sunlight_absorbed_by_an_opaque_piece_percent": 39, "daylight_through_a_10_nm_film_percent": 11, "width_of_hyperbolic_range_eV": 0.0, "absorption_of_a_small_sphere_in_water_um2_per_um3": {"400 to 700 nm": 6.9, "700 to 1350 nm": 2.7}, "mean_interband_ε2_from_800_to_2500_nm": 41}, "structure": {"cell": {"a": 6.183, "b": 7.501, "c": 3.955}, "sites": [["V", "2a", 0, 0, 0], ["V", "4j", 0, 0.2885, 0.5], ["Co", "2b", 0.5, 0, 0], ["Co", "4e", 0.25, 0.25, 0], ["Co", "4h", 0.2091, 0, 0.5]], "relaxed_in": "r²SCAN", "starting_structure": "a calculated one from the Alexandria database"}, "ground_state": {"method": "r²SCAN", "program": "dft", "energy_above_hull_meV_per_atom": 70, "magnetic_order": "ferromagnetic"}, "notes_on_the_results": {"notes": ["The free electrons' plasma energy is 2.68 eV (2.5 along a, 2.6 along b and 2.9 along c). The plasmon is given for light polarised along c, where the crystal conducts best. That polarisation's ε₁ first rises through zero at 0.36 eV, but with an ε₂ of 53 that is too damped to count as a plasmon. The lowest zero that is sharp, or has little loss, is the plasmon at 16.22 eV.", "Up to 8 eV, the mean ε₂ of the transitions between bands has a local peak of 4.8 at 7.2 eV. For light polarised along c, the ε₂ of the transitions between bands is already over 1 at 0.3 eV, the lowest energy that is looked at, so no onset is given. A clear window, in which it stays under 1 just above the plasmon, is looked for only where the plasmon lies under 5 eV.", "At 633 nm, depending on the polarisation, it reflects 59% along a, 61% along b and 61% along c, a contrast of 2 points.", "The absorption of a small sphere of it in water has no strong, clear peak between 0.5 and 5 eV, but rises to 50 μm² per μm³ by 5 eV. The sphere's plasmon needs ε₁ near −3.5 and a small ε₂.", "From 2.53 eV to 2.78 eV, ε₁ is negative for one polarisation and positive for another, and that is the widest of several such stretches. But to count as hyperbolic it has to be larger in size than ε₂ in both, and no such range is 0.05 eV wide. Within that stretch it comes nearest at 2.67 eV, where ε is 0.76 + 35i along a, −5.6 + 39i along b and 5.2 + 39i along c.", "The remaining notes are on the crystal's structure and ground state.", "Learned potentials relaxed some other structures of this formula and put them higher, and DFT didn't calculate them, so one may still be lower."]}, "run_times": {"this_property": ["r²SCAN single point with independent-particle optics (8 atoms, 1,000 k-points, 137 bands, k·p interpolation between the k-points, spin-polarised): 88 s on 16 vCPUs (AMD EPYC)."]}}